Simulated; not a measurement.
{"formula": "Zr2NiGeSi", "space_group": "C2/m", "property": "orbital make-up of the electronic states", "method": {"name": "r²SCAN, with Löwdin's projections of the states", "program": "our DFT code", "known_error": "In our tests on 61 crystals, our DFT code and VASP agreed within 0.05 eV on a centre and 1 point on a share nine times in ten, but another choice of orbitals often changes a share by 10 to 60% of itself, and typically moves a centre by 0.1 eV, or by 0.3 for an early metal's d and 0.7 for a metal's p."}, "notes": ["Our DFT code projects the states on free atoms' orbitals, made orthogonal by Löwdin's method, and our own script averages over energy, so counts and shares are approximate.", "A shell's centre is the mean energy of the middle 80% of its filled states, over all its element's atoms, and its marks are the means around their 10% and 90% points. Its count includes its share of the bonds, so a formally empty shell has one too.", "Energies are from the Fermi level, and states are counted down to −12 eV, or −17 for Zr 4d, Ge 4s, Ge 4p and Si 3p. A shell may have gaps between its marks, so its centre is a mean and needn't be a level. Weight in a distant band can pull a mark far out, and the centre too.", "Densities of states are of both spins, and are converged to about 5%, except beside narrow peaks and in dips. Those at the Fermi level are averaged over about 0.1 eV, so beside a steep edge they take in its tail.", "The rest of the states lies in shells that aren't named, such as most elements' outer s, or in no orbital, as between the atoms. Most metals' empty p shells aren't projected on, so their neighbours' counts and shares take in part of that weight."], "structure": {"cell": {"a": 9.855, "b": 3.923, "c": 9.591, "beta": 117.42}, "sites": [["Zr", "4i", 0.0037, 0, 0.1784], ["Zr", "4i", 0.1881, 0, 0.6021], ["Ni", "4i", 0.2884, 0, 0.1593], ["Ge", "4i", 0.3487, 0, 0.9367], ["Si", "4i", 0.4791, 0, 0.6164]], "relaxed_in": "r²SCAN", "starting_structure": "a calculated one, made by putting other elements into a structure from the Materials Project or the Crystallography Open Database and relaxing it with the learned potential PET-OMat"}, "values": {"filled_shells": {"Zr 4d": {"electrons_per_atom": 3.1, "centre_eV": -2.28, "lower_mark_eV": -6.3, "upper_mark_eV": -0.5}, "Ni 3d": {"electrons_per_atom": 8.9, "centre_eV": -2.41, "lower_mark_eV": -3.8, "upper_mark_eV": -1.1}, "Ge 4s": {"electrons_per_atom": 1.4, "centre_eV": -9.48, "lower_mark_eV": -11.3, "upper_mark_eV": -4.9}, "Ge 4p": {"electrons_per_atom": 3.1, "centre_eV": -3.7, "lower_mark_eV": -6.6, "upper_mark_eV": -1.2}, "Si 3p": {"electrons_per_atom": 3.0, "centre_eV": -3.36, "lower_mark_eV": -6.0, "upper_mark_eV": -1.5}}, "states_at_the_fermi_level_per_eV_per_atom": 0.61, "mean_states_per_eV_per_atom_in_ranges_from_the_fermi_level": {"−1.5 to 0 eV": 0.65, "−0.3 to 0 eV": 0.41, "0 to 0.3 eV": 0.62, "0 to 1.5 eV": 0.44}, "shares_at_the_fermi_level_percent": {"Zr 4d": 66, "Ni 3d": 18, "Ge 4p": 5, "Si 3p": 5, "the rest": 6}, "states_at_the_fermi_level_per_eV_per_atom_of_its_element": {"Zr 4d": 1.01, "Ni 3d": 0.54, "Ge 4s": 0.012, "Ge 4p": 0.16, "Si 3p": 0.14}}, "ground_state": {"method": "r²SCAN", "program": "our DFT code", "energy_above_hull_meV_per_atom": 27, "magnetic_order": "none"}, "notes_on_the_results": {"notes": ["Within 1.5 eV of the Fermi level the density of states, per eV and atom and averaged over about 0.1 eV, is highest (0.92) at −0.80 eV. Within 1.5 eV of the Fermi level it is lowest (0.21) at +0.85 eV.", "The remaining notes are on the crystal's structure and ground state.", "Another structure of this formula, one built by analogy with a form of Lu₂NiGeSi, in space group C2/m too but with its atoms arranged differently, lies 27 meV per atom below the crystal."]}, "run_times": {"this_property": ["Our DFT code, r²SCAN single point with density of states (10 atoms, 10×10×10 k-mesh, 19×19×19 k-mesh for the density of states): 3.1 min on 16 vCPUs (Intel Xeon)."]}}